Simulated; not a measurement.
{"formula": "Ba2MgAg4Ga3", "space_group": "P-4m2", "property": "optical response and colour of a metal", "method": {"name": "r²SCAN", "program": "dft", "known_error": "In our tests on 21 metals, its reflectance near 633 nm missed the measured one by 4 percentage points in the median, but by 19 to 28 in copper, TiN and AuAl₂, and in an earlier test by 38 in VN."}, "notes": ["The spectrum is that of independent particles, without local fields or spin–orbit coupling. The free electrons' damping isn't calculated, but taken as 0.1 eV. The transitions between bands are smeared by 0.1 eV, and their lifetimes, which would smooth peaks and dips, are left out.", "A reflectance is a flat surface's at normal incidence, and the colour is that of its mirror reflection in daylight. They and ε are means over polarisations. The film is free-standing and has that mean ε, and the sunlight is AM1.5G. The sphere is far smaller than the wavelength, and a value for a range is a mean over photon energy.", "r²SCAN puts the filled d bands of Ag too high, so any transitions from them begin too low, in a true metal by some tenths of an eV.", "The lowest plasmon is taken as the first energy at which ε₁ rises through zero with an ε₂ under 2, or under 5 if that zero is sharp. The strongest peak of energy loss can lie far higher. Over 8 eV ε₁ often grazes zero, so the plasmon can be many eV wide, and another zero could have counted. Its energy hasn't been tested against measurement."], "structure": {"cell": {"a": 4.659, "c": 11.078}, "sites": [["Ba", "2g", 0, 0.5, 0.2577], ["Mg", "1a", 0, 0, 0], ["Ag", "1c", 0.5, 0.5, 0.5], ["Ag", "1d", 0, 0, 0.5], ["Ag", "2g", 0, 0.5, 0.8653], ["Ga", "1b", 0.5, 0.5, 0], ["Ga", "2g", 0, 0.5, 0.6178]], "relaxed_in": "r²SCAN", "starting_structure": "a calculated one from the Alexandria database"}, "values": {"unscreened_plasma_energy_of_free_electrons_eV": 4.01, "least_unscreened_plasma_energy_over_polarisations_eV": 3.35, "polarisation_of_plasmon_and_onset": "across c", "lowest_plasmon_eV": 9.46, "interband_onset_eV": null, "reflectance_percent": {"450 nm": 56, "550 nm": 65, "633 nm": 67, "650 nm": 67}, "permittivity_at_633_nm": {"ε1": -10, "ε2": 13}, "interband_ε2": {"0.5 eV": 84, "0.75 eV": 45, "1 eV": 36, "1.25 eV": 24, "1.5 eV": 21, "2 eV": 13, "3 eV": 6.1, "5 eV": 4.5}, "plasmonic_quality_−ε1/ε2_at_633_nm": 0.78, "colour_CIELAB": {"L*": 84, "a*": -3, "b*": 7, "C*": 7}, "sunlight_absorbed_by_an_opaque_piece_percent": 33, "daylight_through_a_10_nm_film_percent": 34, "width_of_hyperbolic_range_eV": 0.0, "absorption_of_a_small_sphere_in_water_um2_per_um3": {"400 to 700 nm": 29, "700 to 1350 nm": 5.1}, "mean_interband_ε2_from_800_to_2500_nm": 38}, "ground_state": {"method": "r²SCAN", "program": "dft", "energy_above_hull_meV_per_atom": 76, "magnetic_order": "none"}, "notes_on_the_results": {"notes": ["The free electrons' plasma energy is 4.01 eV (4.3 across c and 3.4 along c). The plasmon is given for light polarised across c, where the crystal conducts best. With the transitions between bands, the lowest plasmon lies at 9.46 eV, where that polarisation's ε₁ rises through zero and ε₂, with the free electrons' part, is 1.2.", "For light polarised across c, the ε₂ of the transitions between bands is already over 1 at 0.3 eV, the lowest energy that is looked at, so no onset is given. A clear window, in which it stays under 1 just above the plasmon, is looked for only where the plasmon lies under 5 eV.", "At 633 nm, by axis, ε is −8.5 + 14i across c and −14 + 12i along c. Depending on the polarisation, it reflects 63% across c and 74% along c, a contrast of 11 points.", "The absorption of a small sphere of it in water has no strong, clear peak between 0.5 and 5 eV, but rises to 84 μm² per μm³ by 5 eV. The sphere's plasmon needs ε₁ near −3.5 and a small ε₂.", "From 3.40 eV to 3.52 eV, ε₁ is negative for one polarisation and positive for another. But to count as hyperbolic it has to be larger in size than ε₂ in both, and no such range is 0.05 eV wide. Within that stretch it comes nearest at 3.48 eV, where ε is −2.8 + 4.8i across c and 0.35 + 7.3i along c."]}, "run_times": {"this_property": ["r²SCAN single point with independent-particle optics (10 atoms, 256 k-points, 128-point k-mesh for the optics, 154 bands, k·p interpolation between the k-points): 2.1 min on 4 vCPUs (AMD EPYC)."]}}